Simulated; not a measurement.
{"formula": "K2SO4", "space_group": "Pnma", "property": "relaxed structure and ground state", "method": {"name": "r²SCAN+D4", "program": "dft", "in_general": "The crystal is relaxed with density functional theory in a plane-wave PAW code, using r²SCAN+D4, with spin. That is r²SCAN, a meta-GGA functional, with the D4 correction for dispersion forces. DFT starts from a learned potential's guess (PET-MAD or PET-OMat) where that lies near the starting structure, and from the starting structure too where the guess goes far. A few collinear magnetic orders are tried wherever a moment survives, and the relaxation keeps the starting symmetry unless such an order lowers it. All this is at 0 K, for perfectly ordered crystals, without zero-point energy, spin–orbit coupling or a Hubbard U. D4 adds an attraction between pairs of atoms, whose strength goes by their elements, their numbers of neighbours and their estimated charges, and a term for triples. For many elements the pairs' strength can change abruptly with the number of neighbours, which put steps of up to 40 meV per atom in the energies of their measured crystals as we scaled the cells. Such steps turned up with Be, Na, Mg, K, Ca, Cr, Mn, Fe, Co, Ni, Rb, Sr, Tc, Ru, Pd, In, Sn, Cs, Ba, Eu, Re, Os, Tl and Pb, though seldom with some of them. Smaller ones, of up to about 7 meV per atom, also turned up with some of the other elements, most often Mo and W."}, "notes": ["The dispersion term of r²SCAN+D4 can change abruptly with an atom's number of neighbours. As we scaled measured crystals' cells, this put steps of up to 12 meV per atom in the energies of some with K. We didn't check this crystal or its elements' references for such a step. One could make its cell and energy wrong."], "structure": {"cell": {"a": 7.424, "b": 5.709, "c": 9.988}, "sites": [["K", "4c", 0.0122, 0.25, 0.2012], ["K", "4c", 0.3301, 0.25, 0.9098], ["S", "4c", 0.2669, 0.25, 0.5798], ["O", "4c", 0.2013, 0.25, 0.439], ["O", "4c", 0.4657, 0.25, 0.5839], ["O", "8d", 0.1966, 0.0378, 0.6481]], "relaxed_in": "r²SCAN+D4", "starting_structure": "a measured one from the Crystallography Open Database", "before_relaxation": {"space_group": "Pnma", "cell": {"a": 7.478, "b": 5.77, "c": 10.071}, "sites": [["K", "4c", 0.0109, 0.25, 0.2045], ["K", "4c", 0.326, 0.25, 0.9106], ["S", "4c", 0.267, 0.25, 0.5801], ["O", "4c", 0.2024, 0.25, 0.4415], ["O", "4c", 0.4632, 0.25, 0.5838], ["O", "8d", 0.1983, 0.0412, 0.6478]]}}, "values": {"volume_Å3_per_atom": 15.12, "density_g_per_cm3": 2.73, "formation_energy_eV_per_atom": -2.076, "band_gap_eV": 6.38, "least_direct_gap_eV": 6.38, "magnetic_order": "none"}, "measured": ["Measured at 296 K: a = 7.478 Å, b = 5.770 Å and c = 10.071 Å (Ojima et al., Acta Crystallographica B, 1995; COD 2101318). The relaxed volume is 2.6% smaller. In the measured cell, the relaxed fractional coordinates put every atom within 0.04 Å of its measured place."], "notes_on_the_results": {"notes": ["Relaxed K₂SO₄: space group Pnma, 28 atoms in the primitive cell, 15.12 Å³ per atom, 2.73 g/cm³", "Neighbours: K1 has 9 O at 2.70 to 3.09 Å. K2 has 10 O at 2.71 to 3.14 Å [1 more O at 3.41 Å]. S has 4 O (1 at 1.48 and 3 at 1.49 Å). O1 has 1 S at 1.49 Å and 5 K at 2.70 to 3.14 Å. O2 has 1 S at 1.48 Å and 4 K (1 at 2.71, 1 at 2.87 and 2 at 3.09 Å). O3 has 1 S at 1.49 Å and 5 K at 2.71 to 3.05 Å. The shortest K–S distance is 3.24 Å and K–K 3.72 Å.", "Formation energy: −2.076 eV per atom, from bcc K (space group Im-3m), orthorhombic S₈ (space group Fddd) and O₂ molecules.", "Magnetism: no moments survive from a start with parallel spins.", "Band gap (r²SCAN+D4): 6.38 eV, direct, at Γ."]}, "run_times": {"this_calculation": ["r²SCAN+D4 single point (28 atoms, 24 k-points, spin-polarised): 45 s on 4 vCPUs (AMD EPYC).", "r²SCAN+D4 single point (28 atoms, 90 k-points): 6 s on 16 vCPUs (AMD EPYC).", "r²SCAN+D4 relaxation (28 atoms, 24 k-points, 6 steps): 17 s on 16 vCPUs (AMD EPYC).", "r²SCAN+D4 single point with band energies, 2 runs (28 atoms, 24 k-points): 6 s (bands at 14 k-points) and 17 s (bands at 57 k-points) on 16 vCPUs.", "Together these used 15 vCPU-minutes."]}}